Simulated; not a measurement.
{"series": "adsorption of a growth species, as the crystal changes (reaction: GaCH₃(g) → GaCH₃*; face: (110); cover: none)", "what_changes": "the crystal", "about": "These values are gathered from the members' own records, and the series may have further members that aren't given here. A pair of members is compared in the methods that have both. The methods disagree on it if two put it in opposite orders, each by more than any stated margin, and it's otherwise too close to tell if one is within that margin. Signs are counted likewise. A percentage is null where the mean size is within the margin. Agreement between methods doesn't show that they're right.", "quantities": [{"quantity": "the adsorption energy, in eV", "methods_and_checks": ["Plane-wave PAW DFT on slabs in the DFT code, with no zero-point terms. A learned potential proposed the structures, r²SCAN+rVV10 converged them, and any other method is a single point on those. This sort of step hasn't been checked against measurements. Where 17 of our saddles' energies from the gas were set against experiments, mostly for small molecules on silicon and metals, r²SCAN+rVV10 was off by 0.38 eV on average (70% of their mean size), and too low in 16. On the same structures the error was 0.30 eV (55%) in rev-vdW-DF2, 0.28 eV (51%) in RPBE. RPBE has no dispersion term, so can put a state that dispersion binds, as it does a large adsorbed molecule, far too high. The methods' agreement is therefore also counted without it."], "members": [{"member": "AlAs", "r²SCAN+rVV10": -1.95, "HSE06-D3(BJ)": -2.0, "rev-vdW-DF2": -1.67, "RPBE": -1.22, "ωB97M-V": -1.66}, {"member": "AlSb", "r²SCAN+rVV10": -1.85, "HSE06-D3(BJ)": -1.89, "rev-vdW-DF2": -1.57, "RPBE": -1.15, "ωB97M-V": -1.53}, {"member": "GaAs", "r²SCAN+rVV10": -1.92, "HSE06-D3(BJ)": -1.96, "rev-vdW-DF2": -1.63, "RPBE": -1.17, "ωB97M-V": -1.56}, {"member": "GaSb", "r²SCAN+rVV10": -1.84, "HSE06-D3(BJ)": -1.86, "rev-vdW-DF2": -1.56, "RPBE": -1.13, "ωB97M-V": -1.43}, {"member": "InAs", "r²SCAN+rVV10": -1.72, "HSE06-D3(BJ)": -1.73, "rev-vdW-DF2": -1.46, "RPBE": -1.01, "ωB97M-V": -1.37}, {"member": "InP", "r²SCAN+rVV10": -1.9, "HSE06-D3(BJ)": -1.9, "rev-vdW-DF2": -1.63, "RPBE": -1.16, "ωB97M-V": -1.53}, {"member": "InSb", "r²SCAN+rVV10": -1.57, "HSE06-D3(BJ)": -1.58, "rev-vdW-DF2": -1.34, "RPBE": -0.92}], "agreement": {"margin": 0.03, "all methods but RPBE": {"on_each_member's_sign": {"agree": 7, "disagree": 0}, "on_each_pair's_order": {"agree": 16, "disagree": 0, "too_close_to_tell": 5}}, "all methods": {"on_each_member's_sign": {"agree": 7, "disagree": 0}, "on_each_pair's_order": {"agree": 15, "disagree": 0, "too_close_to_tell": 6}}, "HSE06-D3(BJ) against r²SCAN+rVV10": {"on_each_member's_sign": {"agree": 7, "disagree": 0}, "on_each_pair's_order": {"agree": 17, "disagree": 0, "too_close_to_tell": 4}, "mean_difference": -0.0243, "mean_absolute_difference_as_percent_of_the_mean_size": 1.3, "mean_absolute_difference_in_changes_between_members_as_percent_of_their_mean_size": 15.0}, "rev-vdW-DF2 against r²SCAN+rVV10": {"on_each_member's_sign": {"agree": 7, "disagree": 0}, "on_each_pair's_order": {"agree": 18, "disagree": 0, "too_close_to_tell": 3}, "mean_difference": 0.27, "mean_absolute_difference_as_percent_of_the_mean_size": 14.8, "mean_absolute_difference_in_changes_between_members_as_percent_of_their_mean_size": 14.4}, "ωB97M-V against r²SCAN+rVV10": {"on_each_member's_sign": {"agree": 6, "disagree": 0}, "on_each_pair's_order": {"agree": 10, "disagree": 0, "too_close_to_tell": 5}, "mean_difference": 0.35, "mean_absolute_difference_as_percent_of_the_mean_size": 18.8, "mean_absolute_difference_in_changes_between_members_as_percent_of_their_mean_size": 52.8}, "RPBE against r²SCAN+rVV10": {"on_each_member's_sign": {"agree": 7, "disagree": 0}, "on_each_pair's_order": {"agree": 15, "disagree": 0, "too_close_to_tell": 6}, "mean_difference": 0.713, "mean_absolute_difference_as_percent_of_the_mean_size": 39.1, "mean_absolute_difference_in_changes_between_members_as_percent_of_their_mean_size": 25.0}}}]}